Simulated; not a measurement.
{"material": "amorphous Al₀.₉Ta₀.₁O₁.₆ on InGaSb₂", "family": "amorphous insulators on silicon, germanium and other cubic channels", "design": {"channel": "InGaSb2", "host": "Al", "guest": "Ta", "share": 0.1, "nitrogen": 0}, "what": "one periodic stack of amorphous Al₀.₉Ta₀.₁O₁.₆ and InGaSb₂(001), with two interfaces", "formula": "Al67Ga24In24Ta7O130Sb40", "method": "A stack is periodic, with two abrupt interfaces on InGaSb₂(001), and has no native oxide, interlayer, hydrogen or fixed charge. Both of the channel's faces end in Ga and In. The insulator has just enough extra anions to take the electrons of the faces' cut bonds. The channel is an unstrained, ordered cell of eight atoms, and not a random alloy. The insulator was melted and quenched between the faces by the learned potential PET-MAD, with every mass set to 25 u, under restraints that keep the channel whole, its back bonds free of anions, the anions apart and the film unpolarised. Then r²SCAN relaxed it for up to about eight steps at one k-point, with the channel's inner planes held, and lined up the two sides by the potentials at their atoms. The insulator's edges are medians over 6 cells of the glass alone, which PET-MAD quenched and r²SCAN relaxed. They are from PBE0 with 1/ε∞ of exact exchange, in one snapshot of PET-MAD's zero-point and 300 K vibrations. The channel's edges are HSE06's at r²SCAN's lattice, with the valence edge raised as spin–orbit coupling raises r²SCAN's. The code is our DFT code, but for the channel's lattice and spin–orbit shift and the glass's ε∞, which are VASP's.", "check_against_measurements": {"summary": "This method failed its check, against internal photoemission from one group on 12 channels and photoemission from seven groups on silicon. Between channels, a change in the insulator's conduction edge over the channel's valence edge was 0.68 eV off (root mean square), where 0.5 was allowed and predicting no change gives 0.70. A change of insulator was 0.69 eV off for electrons, against 0.64, and 0.87 for holes, against 0.92. Without silica, both were about twice as far off as predicting no change. Against internal photoemission, the conduction edges of insulators other than silica lay 0.5 eV too low on silicon, on average, and 0.5 eV too high on germanium. Barriers for holes were 0.7 eV too high on average, and Al₂O₃'s and HfO₂'s on silicon 0.9 to 2.3 eV too high. Nine of the alloy channels weren't compared, SiGe among them. The channel's gap, which the barrier for electrons subtracts, is unchecked, as are the density, the permittivity and the bonds.", "properties": {}}, "caveats": ["The potential feels no long-range field, and it sets where the ions near the interface end up, and so the interface's dipole. Melting eight pairs again in r²SCAN moved their mean barriers by up to 0.7 eV, and the standard errors leave that out.", "A stack has a gap if r²SCAN gives it over 0.3 eV at its one k-point. The others are averaged in, and the mean is unsound if they are the majority.", "By our own rule, a cell is partly crystallised if its cations' strongest Bragg peak is over half a perfect crystal's. Glassy ones have 0.15 to 0.4 of it, and some lie between.", "The hybrid's gaps of these glasses can miss those of real films by about 2 eV either way. Silica's is 9.9 eV against a measured 8.9 (Afanas'ev and Stesmans, 2000)."], "caution": "Some of these results are doubtful; see the notes after them.", "this_stack": {"electron_barrier_ev": 3.564, "hole_barrier_ev": 3.472, "r2scan_gap_at_one_k_point_ev": 0.879}, "mean_of_all_stacks": {"electron_barrier_ev": 3.207, "hole_barrier_ev": 3.828, "percent_with_a_gap": 100.0}, "partly_crystallised": false, "strongest_bragg_peak_of_the_cations": 0.184, "mean_atom_of_the_channel_faces": {"bonds_to_insulator_anions": 2.0, "bonds_to_insulator_cations": 0.312, "bonds_along_the_face": 0.0, "share_with_under_four_bonds": 0.062}, "largest_force_left_ev_angstrom": 0.309, "quench_ps": 14.1, "structure_from_learned_potential": {"lattice_angstrom": [[12.697, 0.0, 0.0], [0.0, 12.697, 0.0], [0.0, 0.0, 34.468]], "sites_fractional": [["Ga", 0.9816, 0.0092, 0.4517], ["In", 0.2893, 0.2665, 0.4825], ["Ga", 0.9556, 0.4684, 0.4537], ["In", 0.256, 0.763, 0.4645], ["Ga", 0.5065, 0.0428, 0.458], ["In", 0.7416, 0.2564, 0.4591], ["Ga", 0.5179, 0.526, 0.469], ["In", 0.7968, 0.7936, 0.446], ["Sb", 0.1187, 0.3661, 0.4213], ["Sb", 0.3802, 0.1526, 0.4095], ["Sb", 0.1238, 0.8857, 0.4147], ["Sb", 0.3856, 0.6305, 0.419], ["Sb", 0.6129, 0.3897, 0.4164], ["Sb", 0.8725, 0.1376, 0.4078], ["Sb", 0.6087, 0.8833, 0.417], ["Sb", 0.8928, 0.6282, 0.4076], ["Ga", 0.0073, 0.2579, 0.3693], ["In", 0.2585, 0.0106, 0.3686], ["Ga", 0.0128, 0.7592, 0.367], ["In", 0.245, 0.4964, 0.373], ["Ga", 0.5067, 0.2598, 0.3672], ["In", 0.7453, 0.9979, 0.3678], ["Ga", 0.499, 0.7506, 0.3702], ["In", 0.7493, 0.501, 0.3678], ["Sb", 0.1164, 0.125, 0.3223], ["Sb", 0.3836, 0.375, 0.3223], ["Sb", 0.1164, 0.625, 0.3223], ["Sb", 0.3836, 0.875, 0.3223], ["Sb", 0.6164, 0.125, 0.3223], ["Sb", 0.8836, 0.375, 0.3223], ["Sb", 0.6164, 0.625, 0.3223], ["Sb", 0.8836, 0.875, 0.3223], ["Ga", 0.0, 0.0, 0.2763], ["In", 0.25, 0.25, 0.2763], ["Ga", 0.0, 0.5, 0.2763], ["In", 0.25, 0.75, 0.2763], ["Ga", 0.5, 0.0, 0.2763], ["In", 0.75, 0.25, 0.2763], ["Ga", 0.5, 0.5, 0.2763], ["In", 0.75, 0.75, 0.2763], ["Sb", 0.1164, 0.375, 0.2302], ["Sb", 0.3836, 0.125, 0.2302], ["Sb", 0.1164, 0.875, 0.2302], ["Sb", 0.3836, 0.625, 0.2302], ["Sb", 0.6164, 0.375, 0.2302], ["Sb", 0.8836, 0.125, 0.2302], ["Sb", 0.6164, 0.875, 0.2302], ["Sb", 0.8836, 0.625, 0.2302], ["Ga", 0.0, 0.25, 0.1842], ["In", 0.25, 0.0, 0.1842], ["Ga", 0.0, 0.75, 0.1842], ["In", 0.25, 0.5, 0.1842], ["Ga", 0.5, 0.25, 0.1842], ["In", 0.75, 0.0, 0.1842], ["Ga", 0.5, 0.75, 0.1842], ["In", 0.75, 0.5, 0.1842], ["Sb", 0.1164, 0.125, 0.1381], ["Sb", 0.3836, 0.375, 0.1381], ["Sb", 0.1164, 0.625, 0.1381], ["Sb", 0.3836, 0.875, 0.1381], ["Sb", 0.6164, 0.125, 0.1381], ["Sb", 0.8836, 0.375, 0.1381], ["Sb", 0.6164, 0.625, 0.1381], ["Sb", 0.8836, 0.875, 0.1381], ["Ga", 0.0029, 0.9982, 0.0963], ["In", 0.2554, 0.2452, 0.0882], ["Ga", 0.0045, 0.4932, 0.0917], ["In", 0.2519, 0.7481, 0.0956], ["Ga", 0.5089, 0.9947, 0.0907], ["In", 0.7438, 0.257, 0.0913], ["Ga", 0.5012, 0.4995, 0.0929], ["In", 0.7495, 0.7517, 0.089], ["Sb", 0.1094, 0.3647, 0.0419], ["Sb", 0.412, 0.1289, 0.0422], ["Sb", 0.1339, 0.8897, 0.0531], ["Sb", 0.3813, 0.623, 0.0515], ["Sb", 0.623, 0.3934, 0.0432], ["Sb", 0.8727, 0.1075, 0.0547], ["Sb", 0.6136, 0.87, 0.0386], ["Sb", 0.8927, 0.6219, 0.0455], ["Ga", 0.9531, 0.2506, 0.0098], ["In", 0.3055, 0.9635, 0.0072], ["Ga", 0.0465, 0.7365, 0.0146], ["In", 0.2357, 0.5163, 0.0051], ["Ga", 0.5544, 0.2392, 0.9964], ["In", 0.7438, 0.0156, 0.9966], ["Ga", 0.4756, 0.7403, 0.9978], ["In", 0.7818, 0.486, 0.9934], ["O", 0.3631, 0.6288, 0.686], ["Al", 0.0956, 0.2019, 0.7959], ["O", 0.1379, 0.1724, 0.9514], ["O", 0.7663, 0.3881, 0.5465], ["O", 0.6103, 0.9506, 0.5944], ["Al", 0.7575, 0.9756, 0.6651], ["Al", 0.645, 0.2352, 0.8101], ["O", 0.2978, 0.956, 0.8167], ["Al", 0.4935, 0.9013, 0.6164], ["O", 0.3126, 0.772, 0.7677], ["O", 0.1444, 0.7462, 0.6984], ["Al", 0.7955, 0.0432, 0.8331], ["O", 0.8613, 0.8552, 0.7789], ["O", 0.717, 0.4538, 0.6181], ["Al", 0.4494, 0.3589, 0.6421], ["Al", 0.0996, 0.764, 0.5378], ["O", 0.1868, 0.0418, 0.8824], ["Ta", 0.3498, 0.9979, 0.5307], ["O", 0.9211, 0.5467, 0.8766], ["Al", 0.1339, 0.6988, 0.9446], ["O", 0.4111, 0.4672, 0.7484], ["O", 0.5168, 0.7468, 0.7251], ["Al", 0.1321, 0.7668, 0.824], ["O", 0.0452, 0.5663, 0.6598], ["Al", 0.7069, 0.4966, 0.5706], ["Al", 0.5186, 0.6399, 0.5454], ["O", 0.8359, 0.0703, 0.7832], ["O", 0.7276, 0.8634, 0.5209], ["Al", 0.1392, 0.8861, 0.6125], ["O", 0.8644, 0.7652, 0.9185], ["O", 0.5235, 0.6404, 0.9665], ["Al", 0.3206, 0.0201, 0.8605], ["Al", 0.9337, 0.6097, 0.8278], ["O", 0.2895, 0.0979, 0.6896], ["O", 0.0395, 0.7999, 0.6324], ["O", 0.431, 0.6713, 0.8881], ["Al", 0.362, 0.8389, 0.8102], ["O", 0.9257, 0.0598, 0.5493], ["Al", 0.9652, 0.3705, 0.8318], ["Al", 0.3211, 0.863, 0.9296], ["Al", 0.0489, 0.2152, 0.7057], ["O", 0.3744, 0.1431, 0.8519], ["O", 0.1593, 0.6944, 0.5024], ["Ta", 0.4109, 0.3929, 0.9263], ["Al", 0.9033, 0.4001, 0.529], ["O", 0.838, 0.7115, 0.8444], ["O", 0.335, 0.3969, 0.6681], ["O", 0.9248, 0.5027, 0.5744], ["O", 0.8918, 0.0038, 0.8665], ["O", 0.4191, 0.3497, 0.589], ["O", 0.7637, 0.6151, 0.5541], ["O", 0.2211, 0.9657, 0.6401], ["O", 0.2442, 0.7469, 0.9184], ["O", 0.4234, 0.1312, 0.5545], ["Al", 0.2352, 0.3971, 0.8505], ["O", 0.1615, 0.6605, 0.9936], ["O", 0.2404, 0.5402, 0.8664], ["O", 0.4753, 0.2173, 0.6379], ["O", 0.6639, 0.114, 0.5578], ["Al", 0.6634, 0.5813, 0.8055], ["Al", 0.5524, 0.1385, 0.5292], ["O", 0.7432, 0.274, 0.7774], ["Al", 0.6053, 0.7918, 0.757], ["O", 0.7504, 0.2306, 0.6036], ["O", 0.5239, 0.4805, 0.903], ["O", 0.3888, 0.8415, 0.9754], ["Al", 0.0371, 0.7059, 0.6715], ["Al", 0.7688, 0.8032, 0.8153], ["Al", 0.7884, 0.3395, 0.6305], ["O", 0.9259, 0.1812, 0.9611], ["Al", 0.7048, 0.717, 0.5251], ["Al", 0.497, 0.3958, 0.5485], ["Al", 0.3303, 0.9715, 0.672], ["O", 0.0694, 0.0743, 0.8117], ["Al", 0.9418, 0.5238, 0.6242], ["Ta", 0.7984, 0.6481, 0.8973], ["O", 0.8183, 0.0283, 0.6222], ["O", 0.6384, 0.321, 0.8551], ["O", 0.1866, 0.5099, 0.7214], ["Al", 0.7872, 0.2422, 0.9562], ["Al", 0.8636, 0.5261, 0.7628], ["O", 0.6597, 0.6803, 0.9078], ["O", 0.7119, 0.5948, 0.677], ["O", 0.9716, 0.2635, 0.7978], ["O", 0.0284, 0.879, 0.5231], ["Al", 0.0656, 0.4806, 0.7009], ["O", 0.3772, 0.928, 0.8918], ["O", 0.5903, 0.7592, 0.5535], ["Al", 0.3287, 0.7844, 0.5582], ["O", 0.7331, 0.16, 0.8425], ["O", 0.9545, 0.5197, 0.5045], ["O", 0.0892, 0.4186, 0.8523], ["O", 0.7565, 0.3588, 0.6816], ["Al", 0.6078, 0.4532, 0.861], ["Al", 0.0664, 0.011, 0.5371], ["O", 0.6797, 0.1716, 0.9819], ["O", 0.1944, 0.8021, 0.5756], ["O", 0.7955, 0.2, 0.5118], ["O", 0.3236, 0.8523, 0.5118], ["O", 0.3334, 0.8529, 0.6969], ["O", 0.7107, 0.9297, 0.8302], ["O", 0.7593, 0.3479, 0.9238], ["O", 0.3521, 0.3706, 0.8195], ["Al", 0.2489, 0.1051, 0.7388], ["Al", 0.8969, 0.3597, 0.6955], ["O", 0.9936, 0.3684, 0.9298], ["O", 0.8614, 0.3723, 0.4733], ["O", 0.2017, 0.9739, 0.7401], ["O", 0.1341, 0.1858, 0.7462], ["O", 0.5252, 0.9842, 0.5184], ["O", 0.9125, 0.3956, 0.6423], ["O", 0.8758, 0.8618, 0.5762], ["O", 0.9789, 0.2898, 0.537], ["Al", 0.9175, 0.9897, 0.592], ["O", 0.449, 0.4431, 0.504], ["Al", 0.7553, 0.2601, 0.8791], ["O", 0.5407, 0.4337, 0.665], ["O", 0.8686, 0.3395, 0.8654], ["Al", 0.8814, 0.4252, 0.9086], ["O", 0.4981, 0.8641, 0.7998], ["O", 0.7274, 0.7571, 0.7292], ["Al", 0.8577, 0.209, 0.7695], ["Al", 0.669, 0.4675, 0.6678], ["O", 0.066, 0.6493, 0.8382], ["Al", 0.4344, 0.75, 0.6866], ["O", 0.2679, 0.7499, 0.8377], ["O", 0.3379, 0.4719, 0.9605], ["Al", 0.4607, 0.4121, 0.791], ["Al", 0.522, 0.1127, 0.6684], ["O", 0.3448, 0.1654, 0.7701], ["Al", 0.6117, 0.9016, 0.5463], ["Al", 0.5318, 0.6311, 0.9168], ["O", 0.0511, 0.3481, 0.6929], ["Al", 0.1986, 0.1116, 0.6472], ["O", 0.82, 0.5389, 0.9374], ["O", 0.5802, 0.2842, 0.5411], ["Al", 0.0945, 0.548, 0.8747], ["O", 0.0707, 0.871, 0.8485], ["O", 0.3962, 0.8999, 0.577], ["O", 0.0914, 0.5919, 0.9212], ["O", 0.5679, 0.5138, 0.564], ["O", 0.5815, 0.1537, 0.4787], ["O", 0.0905, 0.7922, 0.7732], ["O", 0.6579, 0.9262, 0.7586], ["O", 0.6512, 0.0707, 0.6552], ["O", 0.834, 0.3291, 0.9967], ["O", 0.8453, 0.9686, 0.9515], ["Al", 0.7174, 0.252, 0.5521], ["Al", 0.8966, 0.0736, 0.9173], ["Al", 0.695, 0.0859, 0.6058], ["O", 0.0567, 0.9807, 0.5915], ["O", 0.6608, 0.7228, 0.7996], ["O", 0.2076, 0.0273, 0.5382], ["O", 0.783, 0.1551, 0.914], ["O", 0.8866, 0.6596, 0.6331], ["Al", 0.9343, 0.7579, 0.6016], ["O", 0.9285, 0.4818, 0.7206], ["O", 0.913, 0.2338, 0.7218], ["Al", 0.1483, 0.0476, 0.9324], ["O", 0.8803, 0.9179, 0.472], ["Al", 0.877, 0.8632, 0.5211], ["Al", 0.3274, 0.2274, 0.818], ["O", 0.8271, 0.9852, 0.7067], ["O", 0.0237, 0.9743, 0.9222], ["Al", 0.3868, 0.2092, 0.5958], ["Ta", 0.2148, 0.8292, 0.7356], ["O", 0.0013, 0.1516, 0.8906], ["O", 0.3644, 0.0471, 0.4806], ["O", 0.5715, 0.1019, 0.7973], ["O", 0.7308, 0.5313, 0.7668], ["Ta", 0.3283, 0.5006, 0.7061], ["Ta", 0.7834, 0.7203, 0.6837], ["Al", 0.956, 0.7687, 0.7573], ["Ta", 0.0495, 0.0122, 0.8589], ["O", 0.3085, 0.3479, 0.893], ["Al", 0.3003, 0.6658, 0.8774], ["O", 0.9963, 0.6953, 0.562], ["O", 0.0305, 0.093, 0.4928], ["O", 0.0788, 0.1378, 0.667], ["Al", 0.9387, 0.8678, 0.9389], ["O", 0.5087, 0.1307, 0.7165], ["Al", 0.9309, 0.1736, 0.5197], ["O", 0.5234, 0.2884, 0.7848], ["O", 0.933, 0.7385, 0.7054], ["O", 0.2332, 0.9565, 0.9535], ["O", 0.5477, 0.4981, 0.8161], ["O", 0.8477, 0.7235, 0.5054], ["Al", 0.0326, 0.2387, 0.9295], ["Al", 0.7939, 0.9619, 0.7533], ["O", 0.9257, 0.4791, 0.8049], ["Al", 0.9045, 0.6103, 0.5381], ["O", 0.478, 0.2854, 0.9533], ["O", 0.7092, 0.547, 0.8545], ["Al", 0.4868, 0.166, 0.7627], ["O", 0.9188, 0.6505, 0.777], ["O", 0.7486, 0.8374, 0.654], ["O", 0.0337, 0.7895, 0.9632], ["O", 0.5953, 0.6304, 0.4987], ["O", 0.4491, 0.0023, 0.649], ["Al", 0.591, 0.9657, 0.8019], ["O", 0.2646, 0.1743, 0.6108], ["O", 0.4762, 0.7868, 0.641], ["O", 0.1925, 0.2635, 0.8233], ["O", 0.3894, 0.6665, 0.5531]]}, "structure_after_r2scan": {"lattice_angstrom": [[12.697, 0.0, 0.0], [0.0, 12.697, 0.0], [0.0, 0.0, 34.468]], "sites_fractional": [["Ga", 0.9864, 0.9942, 0.4512], ["In", 0.2709, 0.3575, 0.5005], ["Ga", 0.9677, 0.457, 0.4534], ["In", 0.2534, 0.747, 0.4624], ["Ga", 0.5304, 0.9938, 0.4654], ["In", 0.7606, 0.2493, 0.4561], ["Ga", 0.5222, 0.5146, 0.4683], ["In", 0.8067, 0.7753, 0.4464], ["Sb", 0.1356, 0.355, 0.4146], ["Sb", 0.3261, 0.183, 0.4202], ["Sb", 0.1271, 0.8766, 0.4143], ["Sb", 0.3913, 0.623, 0.4189], ["Sb", 0.6116, 0.3737, 0.4192], ["Sb", 0.8834, 0.127, 0.4069], ["Sb", 0.6202, 0.8672, 0.4148], ["Sb", 0.899, 0.6119, 0.4062], ["Ga", 0.006, 0.2533, 0.366], ["In", 0.2578, 0.0144, 0.3709], ["Ga", 0.0122, 0.7568, 0.3665], ["In", 0.252, 0.5012, 0.3699], ["Ga", 0.4848, 0.2473, 0.3717], ["In", 0.7458, 0.9975, 0.367], ["Ga", 0.4968, 0.746, 0.3688], ["In", 0.7411, 0.492, 0.3686], ["Sb", 0.1164, 0.125, 0.3223], ["Sb", 0.3836, 0.375, 0.3223], ["Sb", 0.1164, 0.625, 0.3223], ["Sb", 0.3836, 0.875, 0.3223], ["Sb", 0.6164, 0.125, 0.3223], ["Sb", 0.8836, 0.375, 0.3223], ["Sb", 0.6164, 0.625, 0.3223], ["Sb", 0.8836, 0.875, 0.3223], ["Ga", 0.0, 0.0, 0.2763], ["In", 0.25, 0.25, 0.2763], ["Ga", 0.0, 0.5, 0.2763], ["In", 0.25, 0.75, 0.2763], ["Ga", 0.5, 0.0, 0.2763], ["In", 0.75, 0.25, 0.2763], ["Ga", 0.5, 0.5, 0.2763], ["In", 0.75, 0.75, 0.2763], ["Sb", 0.1164, 0.375, 0.2302], ["Sb", 0.3836, 0.125, 0.2302], ["Sb", 0.1164, 0.875, 0.2302], ["Sb", 0.3836, 0.625, 0.2302], ["Sb", 0.6164, 0.375, 0.2302], ["Sb", 0.8836, 0.125, 0.2302], ["Sb", 0.6164, 0.875, 0.2302], ["Sb", 0.8836, 0.625, 0.2302], ["Ga", 0.0, 0.25, 0.1842], ["In", 0.25, 0.0, 0.1842], ["Ga", 0.0, 0.75, 0.1842], ["In", 0.25, 0.5, 0.1842], ["Ga", 0.5, 0.25, 0.1842], ["In", 0.75, 0.0, 0.1842], ["Ga", 0.5, 0.75, 0.1842], ["In", 0.75, 0.5, 0.1842], ["Sb", 0.1164, 0.125, 0.1381], ["Sb", 0.3836, 0.375, 0.1381], ["Sb", 0.1164, 0.625, 0.1381], ["Sb", 0.3836, 0.875, 0.1381], ["Sb", 0.6164, 0.125, 0.1381], ["Sb", 0.8836, 0.375, 0.1381], ["Sb", 0.6164, 0.625, 0.1381], ["Sb", 0.8836, 0.875, 0.1381], ["Ga", 0.0009, 0.9995, 0.096], ["In", 0.2521, 0.2466, 0.0881], ["Ga", 0.0031, 0.4936, 0.0915], ["In", 0.2509, 0.7487, 0.0951], ["Ga", 0.5064, 0.9949, 0.0905], ["In", 0.7423, 0.2577, 0.0914], ["Ga", 0.5005, 0.4993, 0.0925], ["In", 0.7482, 0.7513, 0.0888], ["Sb", 0.1037, 0.3618, 0.0411], ["Sb", 0.4028, 0.1237, 0.0418], ["Sb", 0.1265, 0.8858, 0.0519], ["Sb", 0.3775, 0.6194, 0.0506], ["Sb", 0.6168, 0.3884, 0.0424], ["Sb", 0.8667, 0.1041, 0.0541], ["Sb", 0.6072, 0.8655, 0.0388], ["Sb", 0.8863, 0.6175, 0.0449], ["Ga", 0.9453, 0.2463, 0.0083], ["In", 0.2965, 0.9576, 0.0062], ["Ga", 0.0393, 0.7307, 0.0144], ["In", 0.2325, 0.5109, 0.0048], ["Ga", 0.5441, 0.232, 0.9965], ["In", 0.7352, 0.0099, 0.9963], ["Ga", 0.4698, 0.7353, 0.9965], ["In", 0.7755, 0.4805, 0.9929], ["O", 0.3606, 0.6097, 0.6838], ["Al", 0.0849, 0.1834, 0.7946], ["O", 0.1251, 0.1611, 0.9512], ["O", 0.7719, 0.3712, 0.5431], ["O", 0.6085, 0.9346, 0.5943], ["Al", 0.7543, 0.9587, 0.6627], ["Al", 0.6362, 0.2166, 0.8089], ["O", 0.2703, 0.9412, 0.8168], ["Al", 0.4889, 0.8871, 0.6152], ["O", 0.3075, 0.7583, 0.7696], ["O", 0.1489, 0.7229, 0.699], ["Al", 0.7848, 0.0268, 0.8321], ["O", 0.8535, 0.8376, 0.7771], ["O", 0.7186, 0.4347, 0.6154], ["Al", 0.4465, 0.3391, 0.6392], ["Al", 0.1034, 0.7448, 0.536], ["O", 0.1725, 0.0305, 0.8821], ["Ta", 0.3551, 0.9753, 0.5249], ["O", 0.9105, 0.5312, 0.8751], ["Al", 0.1211, 0.6868, 0.9442], ["O", 0.4062, 0.4449, 0.7455], ["O", 0.516, 0.7277, 0.7219], ["Al", 0.118, 0.7525, 0.8238], ["O", 0.0445, 0.547, 0.6588], ["Al", 0.7122, 0.478, 0.5681], ["Al", 0.5238, 0.6246, 0.5457], ["O", 0.8252, 0.0526, 0.7821], ["O", 0.7323, 0.8472, 0.5217], ["Al", 0.1413, 0.8689, 0.6109], ["O", 0.853, 0.7529, 0.9174], ["O", 0.516, 0.6358, 0.9646], ["Al", 0.3042, 0.007, 0.8594], ["Al", 0.9229, 0.5928, 0.826], ["O", 0.2844, 0.0813, 0.6885], ["O", 0.0443, 0.7804, 0.6315], ["O", 0.4177, 0.6564, 0.8872], ["Al", 0.3458, 0.8285, 0.8138], ["O", 0.9204, 0.0321, 0.5461], ["Al", 0.9551, 0.3537, 0.8301], ["Al", 0.3077, 0.8515, 0.9294], ["Al", 0.0417, 0.1933, 0.7043], ["O", 0.3616, 0.1277, 0.8505], ["O", 0.1618, 0.6721, 0.501], ["Ta", 0.4013, 0.3843, 0.925], ["Al", 0.9132, 0.3817, 0.5292], ["O", 0.8292, 0.6959, 0.8426], ["O", 0.3323, 0.377, 0.6646], ["O", 0.93, 0.4826, 0.5731], ["O", 0.8794, 0.9904, 0.8666], ["O", 0.4178, 0.33, 0.5857], ["O", 0.7701, 0.5955, 0.5521], ["O", 0.2207, 0.9476, 0.6393], ["O", 0.2338, 0.7333, 0.9191], ["O", 0.4234, 0.114, 0.5501], ["Al", 0.2248, 0.3826, 0.8495], ["O", 0.1506, 0.6508, 0.9933], ["O", 0.2282, 0.5257, 0.8657], ["O", 0.4729, 0.1979, 0.6346], ["O", 0.6575, 0.101, 0.5561], ["Al", 0.6549, 0.5625, 0.8029], ["Al", 0.5504, 0.1364, 0.5269], ["O", 0.7334, 0.2549, 0.7759], ["Al", 0.6164, 0.7642, 0.7498], ["O", 0.7523, 0.2137, 0.6009], ["O", 0.5163, 0.4693, 0.9014], ["O", 0.3795, 0.8353, 0.975], ["Al", 0.0439, 0.687, 0.6711], ["Al", 0.7602, 0.7868, 0.8133], ["Al", 0.7893, 0.3212, 0.6287], ["O", 0.9139, 0.1719, 0.9609], ["Al", 0.7117, 0.7003, 0.5247], ["Al", 0.4995, 0.3824, 0.5477], ["Al", 0.3273, 0.9541, 0.6724], ["O", 0.0533, 0.0576, 0.811], ["Al", 0.9438, 0.5038, 0.623], ["Ta", 0.7885, 0.6358, 0.8956], ["O", 0.8173, 0.0112, 0.6201], ["O", 0.6285, 0.3055, 0.8536], ["O", 0.1846, 0.4874, 0.7192], ["Al", 0.7769, 0.2339, 0.9555], ["Al", 0.8558, 0.5092, 0.7607], ["O", 0.6493, 0.6676, 0.9047], ["O", 0.7113, 0.5775, 0.6729], ["O", 0.9613, 0.2469, 0.7959], ["O", 0.0331, 0.86, 0.5215], ["Al", 0.0621, 0.4596, 0.6999], ["O", 0.3598, 0.9136, 0.8903], ["O", 0.6007, 0.7378, 0.5558], ["Al", 0.3315, 0.7676, 0.5576], ["O", 0.7236, 0.1438, 0.842], ["O", 0.9648, 0.5028, 0.5043], ["O", 0.0786, 0.4028, 0.8509], ["O", 0.7537, 0.3412, 0.6793], ["Al", 0.5987, 0.4381, 0.8594], ["Al", 0.0723, 0.9917, 0.5349], ["O", 0.6701, 0.1652, 0.9822], ["O", 0.1965, 0.7847, 0.574], ["O", 0.7971, 0.1818, 0.5097], ["O", 0.3262, 0.8288, 0.5102], ["O", 0.3319, 0.8353, 0.6972], ["O", 0.7031, 0.9119, 0.8286], ["O", 0.7479, 0.3367, 0.922], ["O", 0.3411, 0.3553, 0.8176], ["Al", 0.2412, 0.0873, 0.7375], ["Al", 0.8929, 0.3402, 0.6945], ["O", 0.9818, 0.3564, 0.9288], ["O", 0.8843, 0.3518, 0.4725], ["O", 0.1951, 0.9561, 0.7378], ["O", 0.1249, 0.1649, 0.7452], ["O", 0.5272, 0.9463, 0.5177], ["O", 0.9125, 0.3767, 0.6412], ["O", 0.8819, 0.8427, 0.5761], ["O", 0.9784, 0.2661, 0.5398], ["Al", 0.92, 0.972, 0.5909], ["O", 0.4434, 0.433, 0.5042], ["Al", 0.7447, 0.246, 0.878], ["O", 0.539, 0.4156, 0.6606], ["O", 0.8588, 0.3239, 0.864], ["Al", 0.8701, 0.4122, 0.9067], ["O", 0.4783, 0.8594, 0.8084], ["O", 0.736, 0.736, 0.725], ["Al", 0.848, 0.1908, 0.7678], ["Al", 0.6671, 0.4497, 0.6647], ["O", 0.0542, 0.6327, 0.8366], ["Al", 0.4291, 0.7321, 0.6845], ["O", 0.2517, 0.7363, 0.8388], ["O", 0.3302, 0.4675, 0.9585], ["Al", 0.4516, 0.3939, 0.7895], ["Al", 0.5198, 0.0964, 0.6668], ["O", 0.3373, 0.1475, 0.7686], ["Al", 0.617, 0.8784, 0.5479], ["Al", 0.5216, 0.6198, 0.9149], ["O", 0.0455, 0.327, 0.693], ["Al", 0.1958, 0.0934, 0.6456], ["O", 0.8087, 0.5268, 0.9357], ["O", 0.584, 0.2747, 0.5374], ["Al", 0.0823, 0.5329, 0.8738], ["O", 0.0537, 0.8537, 0.849], ["O", 0.3952, 0.8865, 0.5748], ["O", 0.0795, 0.5807, 0.9199], ["O", 0.5727, 0.4967, 0.5622], ["O", 0.5736, 0.1266, 0.4769], ["O", 0.0819, 0.7763, 0.7722], ["O", 0.6492, 0.9009, 0.7577], ["O", 0.6499, 0.0562, 0.6533], ["O", 0.8253, 0.3234, 0.9952], ["O", 0.8345, 0.9575, 0.9515], ["Al", 0.7213, 0.2359, 0.5494], ["Al", 0.8845, 0.0619, 0.9167], ["Al", 0.6935, 0.0705, 0.6037], ["O", 0.0606, 0.966, 0.5894], ["O", 0.6546, 0.7047, 0.7957], ["O", 0.2136, 0.0057, 0.5324], ["O", 0.771, 0.1435, 0.914], ["O", 0.8868, 0.6397, 0.6302], ["Al", 0.9405, 0.7382, 0.6003], ["O", 0.9241, 0.4632, 0.7193], ["O", 0.905, 0.2127, 0.72], ["Al", 0.1352, 0.0363, 0.9321], ["O", 0.8824, 0.9048, 0.4715], ["Al", 0.8812, 0.8524, 0.521], ["Al", 0.3172, 0.2117, 0.8161], ["O", 0.818, 0.9665, 0.7055], ["O", 0.0117, 0.9625, 0.9221], ["Al", 0.3838, 0.1878, 0.5928], ["Ta", 0.2118, 0.8117, 0.7363], ["O", 0.989, 0.1385, 0.8902], ["O", 0.3812, 0.0102, 0.4729], ["O", 0.5661, 0.0822, 0.7947], ["O", 0.7225, 0.5137, 0.7639], ["Ta", 0.3254, 0.4803, 0.7031], ["Ta", 0.7877, 0.7005, 0.6783], ["Al", 0.9484, 0.7513, 0.7551], ["Ta", 0.037, 0.9963, 0.8585], ["O", 0.2992, 0.336, 0.8921], ["Al", 0.2865, 0.6515, 0.8777], ["O", 0.0025, 0.6758, 0.5612], ["O", 0.0335, 0.0774, 0.4929], ["O", 0.075, 0.1186, 0.6651], ["Al", 0.9266, 0.8561, 0.9382], ["O", 0.5039, 0.118, 0.7145], ["Al", 0.9316, 0.1523, 0.5195], ["O", 0.5134, 0.2692, 0.7846], ["O", 0.9351, 0.7207, 0.7026], ["O", 0.2212, 0.9461, 0.9532], ["O", 0.5389, 0.4808, 0.8139], ["O", 0.8541, 0.7091, 0.5051], ["Al", 0.0207, 0.2266, 0.9285], ["Al", 0.785, 0.944, 0.7522], ["O", 0.9142, 0.4622, 0.8034], ["Al", 0.9103, 0.5928, 0.5371], ["O", 0.4674, 0.2802, 0.9539], ["O", 0.7001, 0.5314, 0.852], ["Al", 0.4797, 0.1478, 0.7613], ["O", 0.9099, 0.6336, 0.7749], ["O", 0.7488, 0.8199, 0.6509], ["O", 0.0218, 0.7783, 0.9627], ["O", 0.5976, 0.6171, 0.4986], ["O", 0.4462, 0.9855, 0.6488], ["Al", 0.5798, 0.9443, 0.8011], ["O", 0.2621, 0.1542, 0.6085], ["O", 0.4683, 0.7713, 0.6387], ["O", 0.1819, 0.246, 0.8216], ["O", 0.3944, 0.6499, 0.5533]]}, "definitions": "The barrier for holes is the channel's valence edge less the insulator's, and that for electrons is the insulator's conduction edge less the channel's. By our own rule, the glass's valence edge passes over one filled level for every 20 anions, which in oxides usually puts it 0.2 to 0.7 eV under the highest, and with nitrogen can put it further. Its conduction edge passes over up to as many empty levels that are spread over fewer than ten atoms.", "notes_on_the_results": {"caveats": ["The channel has next to no gap in this calculation, and any that the real one has would lower the barrier for electrons."]}, "run_times": ["r²SCAN and HSE06 on the channel's crystal in our DFT code (8 atoms): 296 s on 16 vCPUs (Intel Xeon).", "melt, quench and vibrations of the glass with PET-MAD, 6 runs (120 atoms): 1,662 to 2,682 s each on 4 vCPUs (AMD EPYC).", "r²SCAN relaxation of the glass in our DFT code, 6 runs (120 atoms): 97 to 299 s each on 16 vCPUs (AMD EPYC, Intel Xeon).", "levels of the glass in our DFT code, once with HSE06 and twice with dielectric-dependent PBE0, 6 runs (120 atoms): 149 to 371 s each on 16 vCPUs (AMD EPYC, Intel Xeon).", "melt and quench of the insulator on the channel with PET-MAD, 10 runs (292 atoms): 1,198 to 2,751 s each on 16 vCPUs (AMD EPYC).", "r²SCAN relaxation of the stack in our DFT code, 10 runs (292 atoms): 301 to 688 s each on 16 vCPUs (AMD EPYC, Intel Xeon)."]}